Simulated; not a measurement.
{"formula": "Co2SbAs", "space_group": "Pmmn", "property": "band gap", "method": {"name": "HSE06, without phonons or spin–orbit coupling", "program": "dft", "known_error": "In our tests HSE06 closed several narrow gaps, of up to 0.3 eV, and an optical one of 0.75 eV. A zero can also be false where the real crystal has a lower symmetry."}, "notes": ["The run keeps the crystal's symmetry, so it could miss a gap that needs orbitals or charges to order.", "The remaining notes are on the crystal's structure and ground state.", "r²SCAN puts the magnetic metals Cr, Fe and Co too low in energy beside many of their compounds, so one that has been made can seem unstable, most of all where that element is among its competing phases."], "caution": "Some of these results are doubtful; see the notes after them.", "values": {"band_gap_eV": 0.0, "sizes_of_the_largest_moments_within_atomic_spheres_μB": {"Co": 1.48}}, "structure": {"origin_choice": 2, "cell": {"a": 3.708, "b": 5.106, "c": 6.367}, "sites": [["Co", "4e", 0.25, 0.0055, 0.2238], ["Sb", "2a", 0.25, 0.25, 0.5844], ["As", "2b", 0.25, 0.75, 0.9148]], "relaxed_in": "r²SCAN", "starting_structure": "a calculated one from the Open Quantum Materials Database"}, "ground_state": {"method": "r²SCAN", "program": "dft", "energy_above_hull_meV_per_atom": 64, "band_gap_eV": 0.0, "band_gap_with_spin_orbit_eV": 0.0, "magnetic_order": "antiferromagnetic"}, "notes_on_the_results": {"notes": ["The moments change markedly in HSE06: one on Co is 1.48 μB, against 0.61 μB in r²SCAN.", "In a metal a hybrid usually overstates the moments of d electrons, so the larger moment needn't be the right one.", "The remaining notes are on the crystal's structure and ground state.", "Learned potentials relaxed some other structures of this formula and put them higher, and DFT didn't calculate them, so one may still be lower.", "DFT often gives a metal weak moments that the real one lacks, so this one's may not be real.", "In its magnetic order, a distortion strains the crystal by up to 0.2%, which is averaged out in the structure that is given."]}, "run_times": {"this_property": ["HSE06 single point with band energies (16 atoms, 72 k-points, bands at 10 k-points, spin-polarised): 1.9 min on 16 vCPUs (AMD EPYC).", "HSE06 single point (16 atoms, 72 k-points, spin-polarised): 77 s on 16 vCPUs (AMD EPYC).", "Together these used 51 vCPU-minutes."]}}